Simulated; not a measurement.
{"formula": "EuCuOSe", "space_group": "P4/nmm", "property": "surface energy and work function", "of": {"face": "(1 0 2)", "termination": "CuO, with Se at 0.50 Å beneath it as cut"}, "method": {"name": "r²SCAN on a slab", "program": "dft", "known_error": "In our r²SCAN tests on four faces of Fe and Ni, work functions were 0.25 to 1.0 eV too low, and Fe's mean surface energy matched measurement; other magnets' are untested."}, "notes": ["The slab was started in the crystal's magnetic order, and no other was tried at the face.", "Its f electrons can settle in other orbitals than the crystal's, which isn't checked directly. In our tests that moved a metal's surface energy by about 0.1 J/m², and made an oxide's far too high.", "The surface stress is rough: in our test on one face of a metal, it went from 0.8 to 1.9 N/m with the mesh and the thickness.", "The moments are sizes, for each element's outermost atoms, however deep those lie. Each is within a sphere whose radius is about 0.4 of its atom's shortest bond, so a change in that bond at the face changes the value by that alone.", "The cut breaks 8.4 Eu–Se (3.35 Å), 4.2 Cu–Cu (2.80 Å), 4.2 Cu–Se (2.48 Å) and 4.2 Eu–O (2.29 Å) bonds per nm², for the two new faces together.", "The slab is bare and stoichiometric. A learned potential (PET-OMat) chose its cut and starting positions, from which r²SCAN relaxed it. A reconstruction may have been missed, and no other thickness was tried.", "The remaining notes are on the crystal's structure and ground state.", "r²SCAN can make the volume of a compound of divalent Eu 5% too small. It also binds trivalent Eu too weakly, by about 0.6 eV for each Eu atom beyond its usual error, in our test against measurement.", "r²SCAN can choose the wrong magnetic order in a metal."], "caution": "The crystal's structure or ground state is in some doubt; see the notes after the results.", "values": {"surface_energy_J_per_m2": 0.56, "work_function_eV": 4.56, "tensile_surface_stress_averaged_over_directions_N_per_m": 0.9, "outer_atoms_move_out_from_slab_middle_A": {"Cu": -0.6, "O": 0.03}, "moment_within_spheres_of_topmost_atoms_μB": {"Eu": 6.17}, "their_moment_within_spheres_in_the_crystal_μB": {"Eu": 6.14}}, "structure": {"origin_choice": 2, "cell": {"a": 3.964, "c": 8.943}, "sites": [["Eu", "2c", 0.25, 0.25, 0.3719], ["Cu", "2a", 0.75, 0.25, 0], ["O", "2b", 0.75, 0.25, 0.5], ["Se", "2c", 0.25, 0.25, 0.8338]], "relaxed_in": "r²SCAN", "starting_structure": "a calculated one from the Materials Project", "slab": {"atoms": 32, "thickness_A": 11.9, "surface_cell": {"a": 3.96, "b": 11.95, "gamma": 90.0}}}, "ground_state": {"method": "r²SCAN", "program": "dft", "energy_above_hull_meV_per_atom": 0, "magnetic_order": "ferromagnetic", "kind_of_order_is_decided_in_this_method": false}, "notes_on_the_results": {"notes": ["The remaining notes are on the crystal's structure and ground state.", "Its Eu has a moment of about 6 μB, which marks it as trivalent, or nearly so. The real trivalent ion has no moment in its ground state, since its orbital moment, which is left out here, cancels its spin. r²SCAN also puts its one empty majority-spin 4f level at or just above the Fermi level, which closes any real gap or makes it far too narrow.", "The magnetic order is undecided, since the lowest states are too close to rank with confidence.", "r²SCAN puts europium's filled 4f states too high, which often closes a gap, and then makes its magnetic order unreliable. In that functional the crystal's electrons nearly fill whole bands, so the real one may well be a semiconductor."]}, "run_times": {"this_property": ["The learned potential PET-OMat, first guess at the structure, which DFT may not use (8 atoms): 10 s on 4 vCPUs (AMD EPYC).", "The learned potential PET-OMat, screening and relaxations of candidate slabs, 3 runs (at most 96 atoms): from 32 s (1 face) to 2.7 min (12 faces) on 16 vCPUs, summing to 3.9 min.", "r²SCAN relaxation in a fixed cell, 5 runs (spin-polarised, cell with vacuum): from 37 s (16 atoms, 100 k-points, 4 steps) to 2.2 min (32 atoms, 40 k-points, 5 steps) on 16 vCPUs (AMD EPYC), summing to 8.1 min.", "r²SCAN single point, 10 runs (spin-polarised): from 20 s (8 atoms, 1,568 k-points) to 2.1 min (32 atoms, 98 k-points, cell with vacuum) on 16 vCPUs (AMD EPYC), summing to 11 min.", "Together these used 6.2 vCPU-hours.", "These runs were for 5 cuts of its faces together."]}}